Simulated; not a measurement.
{"formula": "Fr3CrH6", "space_group": "Fm-3m", "property": "refractive index and optical absorption", "method": {"name": "r²SCAN by independent particles, moved to HSE06's gap, without excitons, local fields, phonons or spin–orbit coupling", "program": "dft", "known_error": "We have no test on magnets, and in our tests on 54 other crystals with direct gaps over 1.2 eV, it missed the refractive index measured below the gap by 3% on average."}, "notes": ["In a magnet one shift for all transitions is crude, and those within an ion's own shell, which colour many such crystals, are missing. Its magnetic order, with its orbitals, has less symmetry than the given structure, and so adds to any difference between polarisations. Domains, or warmth, would average that part out.", "HSE06 can open a false gap in a magnetic chalcogenide, pnictide or intermetallic compound of V, Cr, Fe, Co or Ni that is really a metal, or make a real gap far too wide: in one of our tests three times the measured one.", "The onsets share the error of HSE06's gap. In our tests on 44 magnetic insulators of 3d metals, HSE06 missed the measured gap, mostly an edge of absorption, by 0.7 eV on average, and was usually too wide.", "The remaining notes are on the crystal's structure and ground state.", "Nearly all the compounds of Fr from which the hull is built are copies of like elements' compounds, so a missing competing phase is likelier than usual.", "r²SCAN can choose the wrong magnetic order, or give one to a crystal that really has none."], "caution": "Some of these results are doubtful; see the notes after them.", "values": {"refractive_index_at_long_wavelengths": 1.82, "electronic_permittivity": 3.33, "refractive_index_at_589_nm": 1.87, "abbe_number": 27, "onset_of_direct_absorption_at_1_per_μm_eV": 4.45, "onset_above_band_gap_eV": 0.34, "onset_of_direct_absorption_at_10_per_μm_eV": 5.41, "direct_absorption_at_589_nm_per_μm": 0, "efficiency_of_an_ideal_solar_cell_0.5_μm_thick_by_direct_absorption_percent": 0.0}, "structure": {"cell": {"a": 9.416}, "sites": [["Fr", "4a", 0, 0, 0], ["Fr", "8c", 0.25, 0.25, 0.25], ["Cr", "4b", 0.5, 0.5, 0.5], ["H", "24e", 0.3136, 0, 0]], "relaxed_in": "r²SCAN", "starting_structure": "a guess, made by putting other elements into another crystal's structure, with its cell estimated from like compounds, by learned potentials and a fit to DFT's volumes"}, "ground_state": {"method": "r²SCAN", "program": "dft", "energy_above_hull_meV_per_atom": 0, "magnetic_order": "antiferromagnetic"}, "notes_on_the_results": {"notes": ["Every transition is moved up by 1.32 eV, which makes the least direct gap 4.11 eV, as in HSE06. That is also its band gap.", "The transition across r²SCAN's least direct gap is forbidden or nearly so: its Kane energy 2|p|²/m is under 0.01 eV. The first transition at that point whose mean Kane energy is 1 eV or more lies 0.75 eV higher.", "Direct absorption that is under 1 per μm, but can still matter in a thick piece, begins at the least direct gap of 4.11 eV.", "Some polarisation reaches 1 per μm at 4.38 eV, and at 4.80 eV all of them do, a spread of 0.43 eV. In between, the strongest absorption falls back to 1.2 per μm, at 4.76 eV.", "Up to 11 eV, the mean ε₂, smoothed by 0.1 eV, has peaks of 8.3 at 6.0 eV, 3.9 at 7.2 eV and 2.9 at 8.7 eV.", "The order of its spins splits polarisations that the given structure makes alike, so the spread of the onsets is unsure, and the birefringence may owe something to that order.", "The remaining notes are on the crystal's structure and ground state.", "Without a U, the gap in r²SCAN of a compound with moments on an open d shell can be several times too narrow."]}, "run_times": {"this_property": ["HSE06 single point with band energies (20 atoms, 16 k-points, bands at 2 k-points, spin-polarised): 20 s on 32 vCPUs (Intel Xeon).", "r²SCAN single point with independent-particle optics, 2 runs (20 atoms, 108 k-points, spin-polarised): 18 s (1 k-point for the optics, 47 empty bands) and 5.5 min (90 empty bands, k·p interpolation between the k-points) on 16 vCPUs (Intel Xeon).", "Together these used 1.7 vCPU-hours."]}}